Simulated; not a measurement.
{"formula": "KF", "space_group": "Fm-3m", "property": "an insulator's gap by self-consistent GW, the same whatever the starting functional", "method": {"name": "QSGW, starting from the crystal as relaxed in r²SCAN", "program": "VASP 6.6.1; our DFT code", "as_run": ["QSGW, by VASP on top of our DFT code's G₀W₀, on the structure that r²SCAN relaxed in our DFT code, without spin–orbit coupling or phonons. Starting from HSE06, the levels and orbitals are iterated in both G and the screening."], "by_quantity": ["band gap, least direct gap: QSGW"], "in_general": "Quasiparticle self-consistent GW iterates the levels and orbitals until they reproduce themselves, so it doesn't depend on the starting functional. Its screening lacks the attraction between electrons and holes and is too weak, so its gaps were 0.55 eV wider than measured ones on average over 154 crystals (Großmann and colleagues, 2025). Spin–orbit coupling and phonons, which both narrow gaps, are left out. Our DFT code calculates the first step and VASP the further cycles. Our own scripts extrapolate the first step in plane waves and k-points, add the cycles' change, corrected for their coarse mesh, and interpolate onto denser bands."}, "notes": ["QSGW, by VASP on top of our DFT code's G₀W₀, on the structure that r²SCAN relaxed in our DFT code, without spin–orbit coupling or phonons. Starting from HSE06, the levels and orbitals are iterated in both G and the screening."], "caution": "Some of these results are doubtful; see the notes after them.", "values": {"band_gap_by_QSGW_in_eV": 13.15, "least_direct_gap_by_QSGW_in_eV": 13.15}, "structure": {"cell": {"a": 5.318}, "sites": [["K", "4a", 0, 0, 0], ["F", "4b", 0.5, 0.5, 0.5]], "relaxed_in": "r²SCAN", "starting_structure": "a measured one from the Crystallography Open Database"}, "notes_on_the_results": {"notes": ["Band gap by QSGW: 13.15 eV, direct, at Γ. Other k-points, in another valley or along a flat band, lie so near an edge in energy that whether the gap is direct is too close to tell.", "Between the two edge states HSE06 gives a gap of 8.26 eV, one step of GW from it gives 11.25 and QSGW gives 13.15."], "on_the_method": {"caveats": ["The numerical error is about ±0.16 eV, its largest part from the first step's extrapolations."], "uncertainty_of_the_calculation": {"band gap": "0.16 eV"}}}, "run_times": {"this_calculation": ["Our DFT code, G₀W₀@HSE06 quasiparticle energies with their ground state, 2 runs (2 atoms, 93 bands, 100 eV screening cutoff): 12 s (4×4×4 k-mesh) and 23 s (128 k-points) on 4 vCPUs (Intel Xeon).", "Our DFT code, G₀W₀@r²SCAN quasiparticle energies with their ground state, 4 runs (2 atoms, 2×2×2 k-mesh): from 2 s (93 bands, 100 eV screening cutoff) to 93 s (1,263 bands, 600 eV screening cutoff) on 4 vCPUs (Intel Xeon), summing to 2.0 min.", "Our DFT code, r²SCAN single point with band energies (2 atoms, 6×6×6 k-mesh, bands at 9 k-points): 1 s on 4 vCPUs (Intel Xeon)."]}}